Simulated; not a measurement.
{"formula": "FePd3", "space_group": "R-3m", "property": "optical response and colour of a metal", "method": {"name": "r²SCAN", "program": "dft", "known_error": "In our tests on 21 metals, its reflectance near 633 nm missed the measured one by 4 percentage points in the median, but by 19 to 28 in copper, TiN and AuAl₂, and in an earlier test by 38 in VN."}, "notes": ["The spectrum is that of independent particles, without local fields or spin–orbit coupling. The free electrons' damping isn't calculated, but taken as 0.1 eV. The transitions between bands are smeared by 0.1 eV, and their lifetimes, which would smooth peaks and dips, are left out.", "A reflectance is a flat surface's at normal incidence, and the colour is that of its mirror reflection in daylight. They and ε are means over polarisations. The film is free-standing and has that mean ε, and the sunlight is AM1.5G. The sphere is far smaller than the wavelength, and a value for a range is a mean over photon energy.", "These are the figures of the magnetic order that is given, and can change much with that order. The plasma energy and colour can be far off if the moments are false.", "The lowest plasmon is taken as the first energy at which ε₁ rises through zero with an ε₂ under 2, or under 5 if that zero is sharp. The strongest peak of energy loss can lie far higher.", "The remaining notes are on the crystal's structure and ground state.", "r²SCAN puts the magnetic metals Cr, Fe and Co too low in energy beside many of their compounds, so one that has been made can seem unstable, most of all where that element is among its competing phases.", "r²SCAN can give a metal moments that are too large, or that the real one lacks, and can choose the wrong order."], "caution": "The crystal's structure or ground state is in some doubt; see the notes after the results.", "structure": {"cell": {"a": 2.755, "c": 26.262}, "sites": [["Fe", "3a", 0, 0, 0], ["Pd", "3b", 0, 0, 0.5], ["Pd", "6c", 0, 0, 0.2551]], "relaxed_in": "r²SCAN", "starting_structure": "a calculated one from the Alexandria database"}, "values": {"unscreened_plasma_energy_of_free_electrons_eV": 6.2, "least_unscreened_plasma_energy_over_polarisations_eV": 5.07, "polarisation_of_plasmon_and_onset": "across c", "lowest_plasmon_eV": 7.97, "interband_onset_eV": null, "reflectance_percent": {"450 nm": 62, "550 nm": 62, "633 nm": 65, "650 nm": 66}, "permittivity_at_633_nm": {"ε1": -9.6, "ε2": 22}, "interband_ε2": {"0.5 eV": 57, "0.75 eV": 46, "1 eV": 38, "1.25 eV": 34, "1.5 eV": 26, "2 eV": 21, "3 eV": 13, "5 eV": 5.4}, "plasmonic_quality_−ε1/ε2_at_633_nm": 0.43, "colour_CIELAB": {"L*": 84, "a*": 1, "b*": 1, "C*": 1}, "sunlight_absorbed_by_an_opaque_piece_percent": 31, "daylight_through_a_10_nm_film_percent": 20, "width_of_hyperbolic_range_eV": 0.0, "absorption_of_a_small_sphere_in_water_um2_per_um3": {"400 to 700 nm": 15, "700 to 1350 nm": 3.7}, "mean_interband_ε2_from_800_to_2500_nm": 39}, "ground_state": {"method": "r²SCAN", "program": "dft", "energy_above_hull_meV_per_atom": 64, "magnetic_order": "ferromagnetic"}, "notes_on_the_results": {"notes": ["The free electrons' plasma energy is 6.20 eV (6.7 across c and 5.1 along c). The plasmon is given for light polarised across c, where the crystal conducts best. With the transitions between bands, the lowest plasmon lies at 7.97 eV, where that polarisation's ε₁ rises through zero and ε₂, with the free electrons' part, is 2.0. By axis, the lowest plasmons are: 7.97 eV across c and none under 8 eV (a zero at 1.10 eV is too damped) along c.", "For light polarised across c, the ε₂ of the transitions between bands is already over 1 at 0.3 eV, the lowest energy that is looked at, so no onset is given. A clear window, in which it stays under 1 just above the plasmon, is looked for only where the plasmon lies under 5 eV.", "At 633 nm, depending on the polarisation, it reflects 67% across c and 63% along c, a contrast of 4 points.", "The absorption of a small sphere of it in water has no strong, clear peak between 0.5 and 5 eV, but rises to 99 μm² per μm³ by 5 eV. The sphere's plasmon needs ε₁ near −3.5 and a small ε₂.", "From 1.10 eV to 1.28 eV, ε₁ is negative for one polarisation and positive for another. But to count as hyperbolic it has to be larger in size than ε₂ in both, and no such range is 0.05 eV wide. Within that stretch it comes nearest at 1.20 eV, where ε is −30 + 34i across c and 2.4 + 41i along c.", "The remaining notes are on the crystal's structure and ground state.", "Another structure of this formula, one from the Materials Project in space group Pm-3m, lies 62 meV per atom below the crystal."]}, "run_times": {"this_property": ["r²SCAN single point with independent-particle optics (4 atoms, 3,456 k-points, 79 bands, k·p interpolation between the k-points, spin-polarised): 3.5 min on 4 vCPUs (AMD EPYC)."]}}